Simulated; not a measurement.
{"formula": "BaRhCuSb2", "space_group": "P4/nmm", "property": "Bader charges", "method": {"name": "r²SCAN, with Bader's analysis of the density", "program": "our DFT code", "known_error": "In our tests on over 100 crystals, our DFT code's and VASP's mean charges of an element differed by 0.01 e in the median, and by about 0.3 e at most, in perchlorates, where our DFT code's match a calculation with all the electrons."}, "notes": ["Sites are numbered by element in the order of the structure's list, and are given only where an element's atoms differ by 0.05 e or more.", "A Bader charge is not an oxidation state: in a salt it's usually smaller, and in an alloy it also counts how the atoms share the space.", "Our own script averages the atoms' charges, and gives any maximum of the density on a bond between two like atoms of a non-metal or metalloid to those atoms.", "Electrons between the atoms, as in an electride, count as an atom's unless the density has a maximum there.", "The values leave out spin–orbit coupling."], "values": {"mean_charges_e": {"Ba": 1.27, "Rh": -0.6, "Cu": -0.15, "Sb": -0.26}, "charges_of_unlike_sites_e": {"Sb1": -0.4, "Sb2": -0.12}, "mean_basin_volumes_Å3": {"Ba": 25.5, "Rh": 21.6, "Cu": 16.8, "Sb": 26.9}}, "structure": {"origin_choice": 2, "cell": {"a": 4.721, "c": 10.569}, "sites": [["Ba", "2c", 0.25, 0.25, 0.247], ["Rh", "2a", 0.75, 0.25, 0], ["Cu", "2c", 0.25, 0.25, 0.6245], ["Sb", "2b", 0.75, 0.25, 0.5], ["Sb", "2c", 0.25, 0.25, 0.882]], "relaxed_in": "r²SCAN", "starting_structure": "a calculated one from the Open Quantum Materials Database"}, "ground_state": {"method": "r²SCAN", "program": "our DFT code", "energy_above_hull_meV_per_atom": 93, "magnetic_order": "none"}, "run_times": {"this_property": ["Our DFT code, r²SCAN single point with Bader charges (10 atoms, 384 k-points): 30 s on 4 vCPUs (Intel Xeon)."]}}